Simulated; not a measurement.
{"what": "Modifying a surface, as before an etch: NH₂ replaced by Cl, on β-Si₃N₄(10-10) with 4.5 NH₂ and 4.5 NH per nm²", "coverage": "6 exchanges in the cell, which is 4.5 per nm², or 1 for each (1×1) cell of the unreconstructed face", "series": "The coverage changes, through 1, 2, 4 and 6 in the cell.", "method": "Plane-wave PAW DFT in our DFT code, with a smooth cutoff centred on 570 eV, a Γ-centred 2×2 mesh, a dipole correction, and Gaussian smearing of 0.02 eV, extrapolated to zero. Slabs and gases were relaxed in r²SCAN+rVV10. RPBE, rev-vdW-DF2 and HSE06 are single points on the r²SCAN+rVV10 structures and lattice, and of those only rev-vdW-DF2 has dispersion. The cell keeps the untreated lattice, so a modified layer can be strained. Energies have no zero-point, thermal or spin–orbit terms, and none is a barrier. Each slab's energy had a search for lower electronic states, spin-polarised ones included (a lighter one in HSE06). Each gas is the lowest of a few shapes, in each functional's own lowest spin, which needn't be the measured ground state.", "starting_surface": "H₃₀N₅₄Si₃₆, over 132.4 Å². The slab was cut from the bulk crystal, with six planes of Si. Its lowest layers are held at the bulk's places, and their cut bonds are capped with H. Its top was annealed with the learned potential PET-MAD-S 1.6, and r²SCAN+rVV10 then chose among several forms.", "search": "Basin hopping with short anneals, on the learned potentials PET-MAD-XS and PET-MAD-S (1.6), which have no spin, tried 12,669 structures, with the added atoms on the surface, in its bonds and beneath it. The lowest structures from other starting surfaces and with other added elements were also tried here, first on a learned potential. The surface's own atoms could move, but none was added or lost beyond the exchange, which fixes only the net composition. A structure didn't count if a molecule had come off (but for a hydride that hydrogen bonds hold), if two like added atoms had bonded, if one lay among the held atoms, or if it stood over 6 Å above the starting top. DFT calculated 6 of them and relaxed 4, with PET-MAD-S choosing the optimiser's steps. The lowest in this cell needn't be the real surface's form, nor one that it can reach.", "known_errors": "This surface's values haven't been checked against measurements. On elemental metals, r²SCAN+rVV10 overbound 14 measured adatoms by a mean 12% of their bonds (0.41 eV), and RPBE erred by 5%. Against nine measured enthalpies of reactions among main-group gases, the bare electronic energies were off by a mean 2% (0.16 eV) in r²SCAN+rVV10, 8% in RPBE, 5% in rev-vdW-DF2 and 2% in HSE06. Against four of tungsten's fluorides, which also lack spin–orbit coupling, r²SCAN+rVV10 overbound by a mean 7% (0.9 eV). Removal energies haven't been checked against measurements, and aren't etch rates. They can jump by several eV between coverages, with how well the hole heals. Of about 1,600 whose remaining atoms another calculation also reached, a fifth were over 10% lower with the rest in its lowest known form. RPBE's removal energies can be far below the others'. In one test each on Si, TiN and HfO₂, relaxing the slabs in RPBE at its own volume raised them by 1, 5 and 19% (up to 0.65 eV), which closed under a fifth of that difference. A second search, twice as hard and from another seed, ended over 0.05 eV a cell above or below the first in 3 of 78 plain overlayers, and in 33 of 76 rebuilt layers. Those 33 differed by a median 3% of the mean reaction energy (0.04 eV), and four by over 10%. On the same structures and one k-point, VASP differed from our DFT code by a mean 0.7% in both 173 reaction energies (0.01 eV) and 100 removal energies (0.03 eV).", "lowest_structure_in_r²SCAN+rVV10": "The added atoms lie on the surface, and break none of its back bonds.", "reaction_energies_eV (negative is downhill)": [{"reaction": "NH₂(surface) + HCl(g) → Cl(surface) + NH₃(g)", "mean_from_the_starting_surface": {"r²SCAN+rVV10": -0.19, "RPBE": -0.21, "rev-vdW-DF2": -0.19, "HSE06": -0.18}, "methods_on_its_sign": "they agree", "mean_from_4_to_6_in_the_cell": {"r²SCAN+rVV10": -0.1, "RPBE": -0.14, "rev-vdW-DF2": -0.12, "HSE06": -0.09}}, {"reaction": "NH₂(surface) + 1/2 Cl₂(g) → Cl(surface) + 1/2 N₂(g) + H₂(g)", "mean_from_the_starting_surface": {"r²SCAN+rVV10": -0.15, "RPBE": -0.31, "rev-vdW-DF2": -0.21, "HSE06": -0.05}, "methods_on_its_sign": "they agree"}], "the_modified_layer": {"about": "All in r²SCAN+rVV10, as means over each group. For the surface's own atoms, two numbers are the values before and after the modification. Bonds are judged by distance. A back bond joins two of the starting surface's atoms, other than H and terminal groups, and counts as broken once it's 25% longer or another atom has gone into it. ICOHP (more negative for a stronger covalent bond, and not a bond energy) and the bond order ICOBI come from our DFT code's own, still provisional projection, and compare only between bonds of the same elements. Bader's charges are left out where their basins are in doubt. Löwdin's depend on the projection, and show only trends.", "added_atoms": [{"atoms": "6 Cl, bonded to 1 Si", "height_over_those_Å": 2.02, "Bader_charge_e": -0.79, "Löwdin_charge_e": -0.25, "Cl–Si": {"length_Å": 2.056, "ICOHP_eV": -7.53, "ICOBI": 0.85}}], "lowest_and_highest_added_atom_over_the_starting_top_Å": [-0.3, -0.17], "mean_distance_to_the_nearest_like_added_atom_Å": {"Cl": 3.02}, "the_surface's_atoms": [{"atoms": "6 Si, bonded to 1 Cl of the added atoms", "rise_Å": -0.03, "Bader_charge_e": [3.21, 3.17], "change_of_Löwdin_charge_e": -0.1, "back_bonds_an_atom": {"before": 3.0, "kept": 3.0}, "kept_back_bonds": {"to": "N", "length_Å": [1.733, 1.723], "ICOHP_eV": [-8.15, -8.11], "ICOBI": [0.793, 0.805]}}], "broken_back_bonds_in_the_cell": 0}, "levels_eV": {"about": "The edges are the highest filled and lowest empty levels on the mesh, from the vacuum over the top face. The whole slab's are often states of its untreated back, so the upper half's take only levels with a third or more of their weight above about the starting slab's middle, and can jump by 1 eV or more as a level crosses that share. They are a thin slab's, which may be surface states, and aren't the bulk's ionisation energy or electron affinity.", "edges": {"r²SCAN+rVV10": {"before": {"whole_slab": [-4.79, -0.71], "upper_half": [-4.79, -0.71]}, "after": {"whole_slab": [-6.18, -1.5], "upper_half": [-6.18, -1.48]}}, "HSE06": {"before": {"whole_slab": [-5.43, -0.76], "upper_half": [-5.43, -0.76]}, "after": {"whole_slab": [-6.85, -1.42], "upper_half": [-6.85, -1.27]}}}, "rise_of_the_vacuum_level_over_the_held_atoms'_potential": {"r²SCAN+rVV10": 1.62, "RPBE": 1.58, "rev-vdW-DF2": 1.55, "HSE06": 1.64}}, "other_structures": {"others_that_r²SCAN+rVV10_relaxed_to_within_0.01_to_0.2_eV_a_cell": 0, "some_with_other_sites_or_bonds (which needn't be the next lowest)": [{"r²SCAN+rVV10_energy_above_this_one_eV_a_cell": 2.29, "added_atoms": "6 Cl bonded to 1 Si. Broken bonds of the surface's own: 1."}]}, "structure": {"about": "Relaxed in r²SCAN+rVV10, in Cartesian Å, and without its 60 deepest atoms.", "cell": [[11.558, 0.0, 0.0], [-1.572, 11.451, 0.0], [0.0, 0.0, 29.0]], "added": ["Cl 5.87 5.60 10.90", "Cl 10.26 1.79 10.90", "Cl 1.51 9.43 10.90", "Cl 7.54 3.09 10.77", "Cl 3.16 6.91 10.77", "Cl -1.21 10.72 10.77"], "others": ["H -0.25 5.12 9.29", "H 6.93 8.93 9.29", "H 4.13 1.30 9.29", "H 9.15 7.00 9.28", "H 4.78 10.82 9.28", "H 1.97 3.19 9.28", "Si 10.11 1.64 8.86", "Si 5.73 5.45 8.86", "Si 1.36 9.27 8.86", "Si 7.87 3.49 8.78", "Si 3.50 7.30 8.78", "Si -0.88 11.12 8.78", "N 7.35 5.07 8.36", "N 5.14 6.99 8.36", "N 9.51 3.18 8.36", "N 0.16 1.25 8.36", "N 2.97 8.88 8.36", "N 0.76 10.81 8.36", "N 6.97 9.09 8.29", "N -0.21 5.27 8.29", "N 9.16 7.17 8.29", "N 4.78 10.99 8.29", "N 4.16 1.45 8.29", "N 1.98 3.36 8.29", "N 0.29 8.06 8.21", "N 9.05 0.43 8.21", "N 4.67 4.25 8.20", "N 6.85 2.33 8.05", "N 2.48 6.15 8.05", "N 9.66 9.97 8.05", "Si 0.82 6.48 7.67", "Si 8.00 10.29 7.67", "Si 10.20 8.37 7.67", "Si 7.40 0.74 7.67", "Si 5.20 2.66 7.67", "Si 3.02 4.56 7.67", "Si 8.25 6.11 7.30", "Si 6.06 8.03 7.30", "Si 10.43 4.21 7.30", "Si 1.07 2.30 7.30", "Si 3.87 9.93 7.30", "Si 3.25 0.39 7.30"]}, "run_times": ["r²SCAN+rVV10 relaxation of the starting surface in our DFT code, with other functionals' single points (120 atoms): 302 s on 16 vCPUs (AMD EPYC).", "r²SCAN+rVV10 relaxations of a gas in our DFT code, with other functionals' single points, 5 runs (2 to 4 atoms): 29 to 291 s each on 8 vCPUs (AMD EPYC).", "r²SCAN+rVV10 relaxations with the treatment undone, in our DFT code (120 atoms): 603 s on 16 vCPUs (AMD EPYC).", "HSE06 single points in our DFT code, from r²SCAN+rVV10's states (120 atoms): 30 s on one H100.", "basin hopping on the learned potentials PET-MAD-XS and PET-MAD-S (1.6), 2 runs (108 atoms): 1,277 to 2,903 s each on 16 vCPUs (AMD EPYC).", "r²SCAN+rVV10 relaxations of a coverage's candidates in our DFT code, with other functionals' single points (108 atoms): 1,707 s on 16 vCPUs (Intel Xeon).", "relaxations with a learned potential, and not DFT, 2 runs (108 atoms): 1 to 2 s each on one shared H100.", "a look for atoms to remove, on the learned potential PET-MAD-S (1.6): 3 s on 16 vCPUs (Intel Xeon).", "HSE06 single points in our DFT code, from r²SCAN+rVV10's states (108 atoms): 614 s on 32 vCPUs (Intel Xeon)."]}